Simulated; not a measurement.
{"formula": "YNiGa2Al4", "space_group": "P4/mmm", "property": "electric field gradients and quadrupole couplings", "method": {"name": "r²SCAN", "program": "our DFT code", "known_error": "In our tests on 74 crystals, 83 quadrupole couplings of various elements lay typically 10% from the measured ones, and within 25% four times in five, though small ones can be far off."}, "notes": ["The gradients are for atoms at rest. Vzz is the tensor's principal value of largest size. A coupling is the size of eQVzz/h, for the isotope's tabulated quadrupole moment Q (Stone, IAEA, INDC(NDS)-0833, 2021).", "The gradient at Ni is less sure than the known error says. In our repeats of gradients over 0.3 × 10²¹ V/m² that passed our other checks, our DFT code's and VASP's sizes differed by over a quarter at 17 of 48 sites of Ni and 12 of 44 of Ir, against 4% of all others."], "caution": "Some of these results are doubtful; see the notes after them.", "structure": {"cell": {"a": 4.088, "c": 8.211}, "sites": [["Y", "1a", 0, 0, 0], ["Ni", "1b", 0, 0, 0.5], ["Ga", "2h", 0.5, 0.5, 0.1453], ["Al", "4i", 0, 0.5, 0.3375]], "relaxed_in": "r²SCAN", "starting_structure": "a guess, made by putting other elements into a known structure and scaling its cell"}, "values": {"sites": {"Y": {"Vzz_1e21_V_per_m2": 4.51, "asymmetry": 0.0}, "Ni": {"Vzz_1e21_V_per_m2": 0.32, "asymmetry": 0.0, "isotope": "61Ni", "quadrupole_coupling_size_MHz": 1.27, "highest_NQR_line_MHz": 0.634}, "Ga": {"Vzz_1e21_V_per_m2": -0.26, "asymmetry": 0.0, "isotope": "69Ga", "quadrupole_coupling_size_MHz": 1.08, "highest_NQR_line_MHz": 0.54}, "Al": {"Vzz_1e21_V_per_m2": 2.08, "asymmetry": 0.59, "Vzz_axis": "at right angles to c", "isotope": "27Al", "quadrupole_coupling_size_MHz": 7.36, "highest_NQR_line_MHz": 2.08}}}, "ground_state": {"method": "r²SCAN", "program": "our DFT code", "energy_above_hull_meV_per_atom": 0, "magnetic_order": "none"}, "notes_on_the_results": {"notes": ["By Löwdin's projections, Al's p orbital along the axis of Vzz holds 0.61 electrons, and the two across it 0.78 each on average. These counts move charge from anions to cations, so they compare only between sites with like neighbours, and to about 0.03 electron. In our tests an imbalance of under 0.2 electron followed the gradient poorly.", "At Y, Ni and Ga, a coarser mesh of k-points may change the gradient by up to a quarter, or by 0.04 × 10²¹ V/m² where it is small."]}, "run_times": {"this_property": ["Our DFT code, r²SCAN single point with electric field gradients (8 atoms, 2,744 k-points): 12 s on 16 vCPUs (AMD EPYC).", "Our DFT code, r²SCAN single point with electric field gradients (8 atoms, 1,352 k-points): 17 s on 4 vCPUs (AMD EPYC).", "Our DFT code, r²SCAN single point (8 atoms, 648 k-points): 18 s on 4 vCPUs (AMD EPYC).", "Together these used 5.5 vCPU-minutes."]}}